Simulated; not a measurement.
{"series": "The resistance that guests add to the Σ19 (116)[1-10] symmetric tilt boundary of W (bcc)", "what_changes": "the guest", "about": "These values are gathered from the members' own records, and the series may have further members that aren't given here. A pair of members is compared in the methods that have both. The methods disagree on it if two put it in opposite orders, each by more than any stated margin, and it's otherwise too close to tell if one is within that margin. Signs are counted likewise. A percentage is null where the mean size is within the margin. Agreement between methods doesn't show that they're right.", "quantities": [{"quantity": "the added specific resistance at 1.62 guests per nm², in fΩ m²", "methods_and_checks": ["Landauer transmission from plane-wave DFT, in r²SCAN, PBEsol, LAK (the meta-GGA of Lebeda, Aschebrock and Kümmel) and PBEsol+SOC (with spin–orbit coupling), across one flat, ordered boundary that r²SCAN relaxed from potentials' proposals. The resistance leaves out the perfect crystals' ballistic one. We found no usable measurement of what a known amount of an impurity adds to a boundary's resistance. On elemental metals' clean boundaries this method missed its lab check, as in earlier studies, since real polycrystals resisted up to several times as much. The guests are an ordered array, relaxed from the lowest site that a dilute search found."], "members": [{"member": "B", "note": "The clean boundary has 1.3 fΩ m² in r²SCAN. The methods differ by more than twofold on what the guest adds, so its size is unsettled. In r²SCAN and PBEsol and LAK and PBEsol+SOC this cell or the clean one lacks the second, refined self-consistent run, so their difference is less sure. In the transmission's longer slab r²SCAN leaves a force of 0.11 eV/Å on a relaxed atom.", "r²SCAN": -0.15, "PBEsol": -0.11, "LAK": -0.3, "PBEsol+SOC": -0.1}, {"member": "C", "note": "The clean boundary has 1.3 fΩ m² in r²SCAN. The methods differ by more than twofold on what the guest adds, so its size is unsettled. In r²SCAN and PBEsol and LAK and PBEsol+SOC this cell or the clean one lacks the second, refined self-consistent run, so their difference is less sure. In the transmission's longer slab r²SCAN leaves a force of 0.10 eV/Å on a relaxed atom.", "r²SCAN": -0.16, "PBEsol": -0.11, "LAK": -0.3, "PBEsol+SOC": -0.05}, {"member": "F", "note": "The clean boundary has 1.3 fΩ m² in r²SCAN. The methods differ by more than twofold on what the guest adds, so its size is unsettled. In r²SCAN and PBEsol and LAK and PBEsol+SOC this cell or the clean one lacks the second, refined self-consistent run, so their difference is less sure. In the transmission's longer slab r²SCAN leaves a force of 0.10 eV/Å on a relaxed atom.", "r²SCAN": 0.09, "PBEsol": 0.11, "LAK": 0.01, "PBEsol+SOC": 0.23}, {"member": "N", "note": "The clean boundary has 1.3 fΩ m² in r²SCAN. In r²SCAN and PBEsol and LAK and PBEsol+SOC this cell or the clean one lacks the second, refined self-consistent run, so their difference is less sure. In the transmission's longer slab r²SCAN leaves a force of 0.10 eV/Å on a relaxed atom.", "r²SCAN": -0.15, "PBEsol": -0.1, "LAK": -0.25, "PBEsol+SOC": -0.12}, {"member": "O", "note": "The clean boundary has 1.3 fΩ m² in r²SCAN. The methods differ by more than twofold on what the guest adds, so its size is unsettled. In r²SCAN and PBEsol and LAK and PBEsol+SOC this cell or the clean one lacks the second, refined self-consistent run, so their difference is less sure. In the transmission's longer slab r²SCAN leaves a force of 0.11 eV/Å on a relaxed atom.", "r²SCAN": -0.03, "PBEsol": 0.0, "LAK": -0.07, "PBEsol+SOC": 0.09}, {"member": "Si", "note": "The clean boundary has 1.3 fΩ m² in r²SCAN. The methods differ by more than twofold on what the guest adds, so its size is unsettled. In r²SCAN and PBEsol and LAK and PBEsol+SOC this cell or the clean one lacks the second, refined self-consistent run, so their difference is less sure. In the transmission's longer slab r²SCAN leaves a force of 0.11 eV/Å on a relaxed atom.", "r²SCAN": 0.02, "PBEsol": 0.06, "LAK": -0.09, "PBEsol+SOC": 0.03}], "agreement": {"margin": 0.039, "all methods": {"on_each_member's_sign": {"agree": 3, "disagree": 2, "too_close_to_tell": 1}, "on_each_pair's_order": {"agree": 11, "disagree": 2, "too_close_to_tell": 2}}, "PBEsol against r²SCAN": {"on_each_member's_sign": {"agree": 4, "disagree": 0, "too_close_to_tell": 2}, "on_each_pair's_order": {"agree": 12, "disagree": 0, "too_close_to_tell": 3}, "mean_difference": 0.0383, "mean_absolute_difference_as_percent_of_the_mean_size": 38.3, "mean_absolute_difference_in_changes_between_members_as_percent_of_their_mean_size": 11.2}, "LAK against r²SCAN": {"on_each_member's_sign": {"agree": 3, "disagree": 0, "too_close_to_tell": 3}, "on_each_pair's_order": {"agree": 11, "disagree": 0, "too_close_to_tell": 4}, "mean_difference": -0.103, "mean_absolute_difference_as_percent_of_the_mean_size": 103.3, "mean_absolute_difference_in_changes_between_members_as_percent_of_their_mean_size": 39.4}, "PBEsol+SOC against r²SCAN": {"on_each_member's_sign": {"agree": 4, "disagree": 0, "too_close_to_tell": 2}, "on_each_pair's_order": {"agree": 11, "disagree": 1, "too_close_to_tell": 3}, "mean_difference": 0.0767, "mean_absolute_difference_as_percent_of_the_mean_size": 76.7, "mean_absolute_difference_in_changes_between_members_as_percent_of_their_mean_size": 52.1}}}, {"quantity": "the added specific resistance at 3.23 guests per nm², in fΩ m²", "methods_and_checks": ["Landauer transmission from plane-wave DFT, in r²SCAN, PBEsol, LAK (the meta-GGA of Lebeda, Aschebrock and Kümmel) and PBEsol+SOC (with spin–orbit coupling), across one flat, ordered boundary that r²SCAN relaxed from potentials' proposals. The resistance leaves out the perfect crystals' ballistic one. We found no usable measurement of what a known amount of an impurity adds to a boundary's resistance. On elemental metals' clean boundaries this method missed its lab check, as in earlier studies, since real polycrystals resisted up to several times as much. The guests are an ordered array, relaxed from the lowest site that a dilute search found."], "members": [{"member": "B", "note": "The clean boundary has 1.3 fΩ m² in r²SCAN. The methods differ by more than twofold on what the guest adds, so its size is unsettled. In r²SCAN and PBEsol and LAK and PBEsol+SOC this cell or the clean one lacks the second, refined self-consistent run, so their difference is less sure. In the transmission's longer slab r²SCAN leaves a force of 0.11 eV/Å on a relaxed atom.", "r²SCAN": -0.07, "PBEsol": -0.02, "LAK": -0.26, "PBEsol+SOC": -0.01}, {"member": "C", "note": "The clean boundary has 1.3 fΩ m² in r²SCAN. The methods differ by more than twofold on what the guest adds, so its size is unsettled. In r²SCAN and PBEsol and LAK and PBEsol+SOC this cell or the clean one lacks the second, refined self-consistent run, so their difference is less sure. In the transmission's longer slab r²SCAN leaves a force of 0.10 eV/Å on a relaxed atom.", "r²SCAN": -0.12, "PBEsol": -0.06, "LAK": -0.39, "PBEsol+SOC": -0.02}, {"member": "F", "note": "The clean boundary has 1.3 fΩ m² in r²SCAN. From its start at the searched site the grains slid by 0.4 Å, and neighbours' distances changed by up to 1.1 Å. So the boundary has changed its form, and the added resistance includes that. The methods differ by more than twofold on what the guest adds, so its size is unsettled. In r²SCAN and PBEsol and LAK and PBEsol+SOC this cell or the clean one lacks the second, refined self-consistent run, so their difference is less sure. In the transmission's longer slab r²SCAN leaves a force of 0.11 eV/Å on a relaxed atom.", "r²SCAN": -0.08, "PBEsol": 0.0, "LAK": -0.2, "PBEsol+SOC": 0.03}, {"member": "N", "note": "The clean boundary has 1.3 fΩ m² in r²SCAN. The methods differ by more than twofold on what the guest adds, so its size is unsettled. In r²SCAN and PBEsol and LAK and PBEsol+SOC this cell or the clean one lacks the second, refined self-consistent run, so their difference is less sure. In the transmission's longer slab r²SCAN leaves a force of 0.10 eV/Å on a relaxed atom.", "r²SCAN": -0.12, "PBEsol": -0.08, "LAK": -0.23, "PBEsol+SOC": -0.19}, {"member": "O", "note": "The clean boundary has 1.3 fΩ m² in r²SCAN. The methods differ by more than twofold on what the guest adds, so its size is unsettled. In r²SCAN and PBEsol and LAK and PBEsol+SOC this cell or the clean one lacks the second, refined self-consistent run, so their difference is less sure. In the transmission's longer slab r²SCAN leaves a force of 0.12 eV/Å on a relaxed atom.", "r²SCAN": 0.01, "PBEsol": 0.07, "LAK": -0.12, "PBEsol+SOC": 0.19}, {"member": "Si", "note": "The clean boundary has 1.3 fΩ m² in r²SCAN. The methods differ by more than twofold on what the guest adds, so its size is unsettled. In r²SCAN and PBEsol and LAK and PBEsol+SOC this cell or the clean one lacks the second, refined self-consistent run, so their difference is less sure. In the transmission's longer slab r²SCAN leaves a force of 0.11 eV/Å on a relaxed atom.", "r²SCAN": 0.11, "PBEsol": 0.16, "LAK": -0.04, "PBEsol+SOC": 0.2}], "agreement": {"margin": 0.039, "all methods": {"on_each_member's_sign": {"agree": 1, "disagree": 2, "too_close_to_tell": 3}, "on_each_pair's_order": {"agree": 9, "disagree": 1, "too_close_to_tell": 5}}, "PBEsol against r²SCAN": {"on_each_member's_sign": {"agree": 3, "disagree": 0, "too_close_to_tell": 3}, "on_each_pair's_order": {"agree": 13, "disagree": 0, "too_close_to_tell": 2}, "mean_difference": 0.0567, "mean_absolute_difference_as_percent_of_the_mean_size": 66.7, "mean_absolute_difference_in_changes_between_members_as_percent_of_their_mean_size": 15.5}, "LAK against r²SCAN": {"on_each_member's_sign": {"agree": 4, "disagree": 1, "too_close_to_tell": 1}, "on_each_pair's_order": {"agree": 11, "disagree": 0, "too_close_to_tell": 4}, "mean_difference": -0.162, "mean_absolute_difference_as_percent_of_the_mean_size": 190.2, "mean_absolute_difference_in_changes_between_members_as_percent_of_their_mean_size": 66.5}, "PBEsol+SOC against r²SCAN": {"on_each_member's_sign": {"agree": 2, "disagree": 0, "too_close_to_tell": 4}, "on_each_pair's_order": {"agree": 11, "disagree": 0, "too_close_to_tell": 4}, "mean_difference": 0.0783, "mean_absolute_difference_as_percent_of_the_mean_size": 119.6, "mean_absolute_difference_in_changes_between_members_as_percent_of_their_mean_size": 91.0}}}]}